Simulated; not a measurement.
{"formula": "CsTl2ScCl6", "space_group": "R-3", "property": "band gap", "method": {"name": "HSE06, without phonons or spin–orbit coupling, but for the values that name the coupling", "program": "dft", "known_error": "In our tests on ten halides of Tl or Pb, HSE06 without spin–orbit coupling missed the measured gap by 0.3 eV on average, either way."}, "notes": ["The change that spin–orbit coupling makes to the gap is from HSE06 made self-consistent with it.", "In our tests on five halides of Tl or Pb, HSE06's gap with the coupling was 0.4 to 1.0 eV narrower than the measured one.", "Coordinates of k are in the reciprocal axes of the conventional cell."], "caution": "The crystal's structure or ground state is in some doubt; see the notes after the results.", "structure": {"cell": {"a": 8.195, "c": 16.807}, "sites": [["Cs", "3a", 0, 0, 0], ["Tl", "6c", 0, 0, 0.2685], ["Sc", "3b", 0, 0, 0.5], ["Cl", "18f", 0.0153, 0.2537, 0.5866]], "relaxed_in": "r²SCAN+rVV10", "starting_structure": "a calculated one from the Alexandria database"}, "values": {"band_gap_eV": 4.96, "gap_type": "direct", "valence_top_at": "zone-boundary point k = (0, 0, 1.5)", "conduction_bottom_at": "zone-boundary point k = (0, 0, 1.5)", "least_direct_gap_eV": 4.96, "band_gap_with_spin_orbit_eV": 4.74, "least_direct_gap_with_spin_orbit_eV": 4.74}, "ground_state": {"method": "r²SCAN+rVV10", "program": "dft", "energy_above_hull_meV_per_atom": 59, "band_gap_eV": 4.02, "band_gap_with_spin_orbit_eV": 3.92, "magnetic_order": "none"}, "notes_on_the_results": {"notes": ["The remaining notes are on the crystal's structure and ground state.", "The crystal's relaxation moved far from the starting structure.", "The crystal's relaxation began in space group R3 with 10 atoms in the primitive cell, and ended within 0.03 Å of the higher symmetry of space group R-3."]}, "run_times": {"this_property": ["HSE06 single point with band energies, 2 runs (10 atoms): 14 s (16 k-points, bands at 1 k-point) and 19 s (3×3×3 k-mesh, bands at 3 k-points) on 16 vCPUs (Intel Xeon).", "HSE06+SOC single point with band energies (10 atoms, 16 k-points, bands at 1 k-point): 99 s on 16 vCPUs (Intel Xeon).", "Together these used 35 vCPU-minutes."]}}